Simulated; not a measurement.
{"formula": "HfNiRhIn", "space_group": "F-43m", "property": "orbital make-up of the electronic states", "method": {"name": "r²SCAN, with Löwdin's projections of the states", "program": "our DFT code", "known_error": "In our tests on 61 crystals, our DFT code and VASP agreed within 0.05 eV on a centre and 1 point on a share nine times in ten, but another choice of orbitals often changes a share by 10 to 60% of itself, and typically moves a centre by 0.1 eV, or by 0.3 for an early metal's d and 0.7 for a metal's p."}, "notes": ["Our DFT code projects the states on free atoms' orbitals, made orthogonal by Löwdin's method, and our own script averages over energy, so counts and shares are approximate.", "A shell's centre is the mean energy of the middle 80% of its filled states, over all its element's atoms, and its marks are the means around their 10% and 90% points. Its count includes its share of the bonds, so a formally empty shell has one too.", "Energies are from the Fermi level, and states are counted down to −12 eV, or −17 for Hf 5d, In 5s and In 5p. A shell may have gaps between its marks, so its centre is a mean and needn't be a level. Weight in a distant band can pull a mark far out, and the centre too.", "Densities of states are of both spins, and are converged to about 5%, except beside narrow peaks and in dips. Those at the Fermi level are averaged over about 0.1 eV, so beside a steep edge they take in its tail.", "The rest of the states lies in shells that aren't named, such as most elements' outer s, or in no orbital, as between the atoms. Most metals' empty p shells aren't projected on, so their neighbours' counts and shares take in part of that weight.", "These states are calculated without spin–orbit coupling, which would split Hf 5d and In 5p."], "caution": "The crystal's structure or ground state is in some doubt; see the notes after the results.", "values": {"filled_shells": {"Hf 5d": {"electrons_per_atom": 3.0, "centre_eV": -2.94, "lower_mark_eV": -5.9, "upper_mark_eV": -0.7}, "Ni 3d": {"electrons_per_atom": 8.9, "centre_eV": -2.09, "lower_mark_eV": -3.3, "upper_mark_eV": -1.0}, "Rh 4d": {"electrons_per_atom": 8.4, "centre_eV": -2.89, "lower_mark_eV": -4.4, "upper_mark_eV": -1.3}, "In 5s": {"electrons_per_atom": 1.1, "centre_eV": -6.9, "lower_mark_eV": -8.5, "upper_mark_eV": -2.8}, "In 5p": {"electrons_per_atom": 2.5, "centre_eV": -3.46, "lower_mark_eV": -5.9, "upper_mark_eV": -0.7}}, "states_at_the_fermi_level_per_eV_per_atom": 0.44, "mean_states_per_eV_per_atom_in_ranges_from_the_fermi_level": {"−1.5 to 0 eV": 0.58, "−0.3 to 0 eV": 0.64, "0 to 0.3 eV": 0.48, "0 to 1.5 eV": 0.43}, "shares_at_the_fermi_level_percent": {"Rh 4d": 27, "Ni 3d": 27, "Hf 5d": 22, "In 5p": 14, "In 5s": 1, "the rest": 8}, "states_at_the_fermi_level_per_eV_per_atom_of_its_element": {"Hf 5d": 0.4, "Ni 3d": 0.48, "Rh 4d": 0.48, "In 5s": 0.02, "In 5p": 0.25}}, "structure": {"cell": {"a": 6.357}, "sites": [["Hf", "4a", 0, 0, 0], ["Ni", "4c", 0.25, 0.25, 0.25], ["Rh", "4d", 0.75, 0.75, 0.75], ["In", "4b", 0.5, 0.5, 0.5]], "relaxed_in": "r²SCAN", "starting_structure": "a calculated one from the Open Quantum Materials Database"}, "ground_state": {"method": "r²SCAN", "program": "our DFT code", "energy_above_hull_meV_per_atom": 51, "magnetic_order": "antiferromagnetic"}, "notes_on_the_results": {"notes": ["Within 1.5 eV of the Fermi level the density of states, per eV and atom and averaged over about 0.1 eV, is highest (1.50) at the lower end of that range. Within 1.5 eV of the Fermi level it is lowest (0.099) at −0.85 eV.", "The remaining notes are on the crystal's structure and ground state.", "Only some starts reach its moments, and DFT often gives such a metal moments that the real one lacks, so this one's may not be real."]}, "run_times": {"this_property": ["Our DFT code, r²SCAN single point with density of states (8 atoms, 9×9×9 k-mesh, 17×17×17 k-mesh for the density of states, spin-polarised): 56 s on 16 vCPUs (AMD EPYC)."]}}